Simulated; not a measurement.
{"formula": "SrSc2F8", "space_group": "C2/m", "property": "point defect", "of": {"defect": "Sc vacancy"}, "method": {"name": "r²SCAN supercell at one k-point, searched from several starting structures in PBEsol, corrected for its size, and set against HSE06's band edges", "program": "VASP 6.6.1, with our DFT code for the band edges and the permittivity, and pydefect 0.10.1 for the correction", "known_error": "This sort of defect wasn't checked systematically, but donors' levels deeper than 0.1 eV were 0.4 eV from measured ones on average, and anion vacancies' 0.6 eV, and localised holes were up to 0.8 eV too deep; formation energies were 0.5 eV off for Schottky and Frenkel pairs, nearly all in halides, and a like calculation of neutral oxygen vacancies was 0.8 eV off."}, "notes": ["Charges from +3 to −3 were calculated, in a supercell of 66 atoms whose images lie 9.5 Å apart. There, at one mean-value k-point, away from Γ, VASP relaxed 61 defect structures with PBEsol, and then, with r²SCAN, the best at each charge that the defect held. A relaxation stops, often at its first step in the second functional, once it is predicted to gain under 4 meV more in the first or 8 meV in the second, and that gain is counted. One that runs out of steps may have up to 50 meV left. The size correction (after Kumagai and Oba) uses a static permittivity of 10.9 to 13.7 by axis.", "The remaining notes are on the crystal's structure and ground state.", "The gap of a halide in r²SCAN is typically 25 to 35% too narrow, by our tests."], "caution": "Some of these results are doubtful; see the notes after them.", "structure": {"cell": {"a": 6.547, "b": 9.784, "c": 4.026, "beta": 100.07}, "sites": [["Sr", "2a", 0, 0, 0], ["Sc", "4h", 0, 0.3237, 0.5], ["F", "4g", 0, 0.2593, 0], ["F", "4i", 0.3928, 0, 0.2216], ["F", "8j", 0.1894, 0.1388, 0.5674]], "relaxed_in": "r²SCAN", "starting_structure": "a calculated one from the Alexandria database"}, "values": {"host_band_gap_eV": 8.1, "stable_charges": [2, 1, -2, -3], "further_charges_may_be_stable": true, "transition_levels": [{"charges": "+2/+1", "above_valence_band_eV": 1.11, "below_conduction_band_eV": 6.99}, {"charges": "+1/-2", "above_valence_band_eV": null, "below_conduction_band_eV": null}, {"charges": "-2/-3", "above_valence_band_eV": 3.39, "below_conduction_band_eV": 4.72, "kind": "hole localised at the defect"}], "formation_energy_with_fermi_level_at_valence_band_top_eV": {"+2": 3.31, "+1": 4.42, "0": 5.89, "-1": 7.4, "-2": 8.13, "-3": 11.51}, "formation_energy_with_fermi_level_in_mid_gap_eV": -0.64, "growth_for_these_energies": {"favours_the_defect": "most", "chemical_potentials_from_elements_at_0_K_eV": {"Sc": -13.75}, "in_equilibrium_with": ["the phases into which the crystal would decompose, in its place", "F₂ gas at 1000 K and 1 bar", "solid ScF₃ from the Materials Project"]}, "opposite_growth": {"chemical_potentials_from_elements_at_0_K_eV": {"Sc": 0.0}, "in_equilibrium_with": ["the phases into which the crystal would decompose, in its place", "elemental Sc"], "adds_to_formation_energy_eV": 13.75}, "unpaired_electrons": {"+2": 3, "+1": 2, "-2": 1, "-3": 0}, "capture_of_a_carrier": {"charge_before": -2, "captures": "electron", "zero_phonon_line_eV": 4.72, "relaxation_energy_eV": 2.39, "mean_phonon_energy_meV": 42, "huang_rhys_factor": 56.9, "classical_barrier_to_nonradiative_capture_eV": 0.57, "emission_peak_if_radiative_eV": 2.33, "emission_width_at_300_K_eV": 0.91}}, "ground_state": {"method": "r²SCAN", "program": "our DFT code", "energy_above_hull_meV_per_atom": 13, "magnetic_order": "none"}, "notes_on_the_results": {"notes": ["Aligned by the mean electrostatic potential, HSE06's valence-band top lies 1.06 eV below r²SCAN's, and its conduction-band bottom 0.77 eV above r²SCAN's, whose gap is 6.28 eV with the supercell's settings. Unless it is said below, a deep level stays put while those edges move, so its depth changes by that edge's shift.", "The level (+1/−2) isn't settled, since if the localised hole comes out too deep, it comes out too near the valence band. The crossing (+1/−3) doesn't depend on that, and lies 1.77 eV above the valence-band top. At the level (−2/−3) the hole is localised on a single F (one with 1 Sc and 1 Sr neighbours). Its energy is taken from the orbital that it empties, in the distorted cell with that orbital filled, since r²SCAN would spread it out, and moves with the valence-band top from r²SCAN to HSE06.", "At a charge of −3, its 8 nearest F (at first 2.11 to 2.18 Å away) move by 0.2 to 0.4 Å outwards. At a charge of +1, with two unpaired electrons and 92% of the atoms' spin on four F, one F atom nearby moves 1.0 Å, and then has 1 F at 1.61 Å, while one other F atom moves 0.9 Å towards the site. At a charge of +2, with three unpaired electrons and 92% of the atoms' spin on six F, one F atom nearby moves 1.1 Å, and then has 1 F at 1.61 Å, while one other F atom moves 0.9 Å towards the site. At a charge of −2 the defect has the localised hole. 84% of its orbital is on one F, with 11% on another F nearby. The first F's bond to Sc, of 1.94 Å, lengthens by 0.44 Å, and its bond to Sr, of 2.37 Å, lengthens by 0.35 Å. The angle between those two bonds closes from 128° to 109°.", "At a charge of −1 it or the atoms near it can rearrange, but the best such structure that was found misses being stable by 0.51 eV where it comes nearest: one F atom nearby moves 1.4 Å towards the site, and then has 2 F at 1.61 to 1.83 Å, while one other F atom moves 1.0 Å towards the site.", "These energies put the crystal 13 meV per atom above its competing phases of other formulas, which is within the functional's error, so it is taken as level with them, which narrows the chemical potentials' range or fixes them.", "At a charge of −2 the defect can capture an electron from the conduction-band bottom, which frees 4.72 eV. The atoms then move, by 3.9 amu^½ Å in mass-weighted distance, and give 2.39 eV to phonons, so the emission peaks at 2.33 eV. Of that relaxation, 0.58 eV is the correction for the cell's size, mostly for the ions' polarisation beyond it. The motion and its forces are only those within the cell. By the forces that set off that motion, the phonons' mean energy is 42 meV, and so the Huang–Rhys factor is 57. That makes the band 0.75 eV wide at half its height in the cold, and 0.91 eV at 300 K. The two states' parabolas cross 0.57 eV up, which is the classical barrier to capture without light. Any error in HSE06's gap passes into these energies. Stiff modes rule the phonons' mean energy, so the Huang–Rhys factor is a lower bound. The electron is taken from its band's edge, though by this method it first traps itself in this crystal, by 1.24 eV, which would lower the zero-phonon line by as much. In our tests in GaN, this method's emission peaks were 0.15 to 0.9 eV too low.", "At a charge of +2 at least one starting structure didn't settle, or rearranged the whole cell, and is left out. At a charge of −1 or above, the vacancy's holes can bond the anions around it in many ways. So further starting structures brought those anions together, or moved one towards the empty site. The most promising new structures, if any, were also relaxed in r²SCAN, and count where it finds them clearly lower. A still lower one isn't ruled out.", "These further numbers aren't settled. A state at a charge of +3 isn't counted, since this method can't put a further, loosely held hole on the same footing as the trapped first one. If it is counted, then by r²SCAN's own states, at +3, +2, +1, 0, −1, −2 and −3, without the trapped one, (+3/+2) lies 0.88 eV above the valence-band top.", "By this method a hole also traps itself in the perfect crystal, by 1.87 eV, so no more than the rest of its depth binds it to the defect.", "These numbers aren't settled, and are only for information. Counted from the valence-band top, the runs put the level (+1/−2) at 1.24 eV.", "F₂ is taken as no richer than at 1000 K and 1 bar, and all else is at 0 K. With the Fermi level less than 4.27 eV below the conduction-band bottom its energy is below zero, so it would form until it had pushed the Fermi level back.", "The size correction reaches 2.2 eV, so the energy at a charge of −3 is less sure. By this method, the last hole at a charge of +2 is bound hardly more deeply, if at all, than one that traps itself in the perfect crystal, which gains 1.87 eV with its self-interaction avoided. So it may belong or pass to the host, and that charge may not be stable. Each charge's spin was chosen at a k-point that splits degenerate levels, and in PBEsol unless another came close there, so a higher one may be the true one. Only the nearest neighbours are listed, so longer bonds may be left out. HSE06 often makes so wide a gap too narrow, by a few tenths of an eV or, in the widest, by over 2 eV, so levels may lie further from one edge or both than is given, and one just inside the true gap may be missed. The edges' error also passes into the formation energies of charged states, and of those with a shallow or localised carrier."]}, "run_times": {"this_property": ["Our DFT code, r²SCAN single point (11 atoms, 80 k-points): 13 s on 4 vCPUs (Intel Xeon).", "Our DFT code, HSE06 single point with band energies (11 atoms, 45 k-points, bands at 3 k-points): 24 s on 16 vCPUs (AMD EPYC).", "Our DFT code, r²SCAN single point with band energies (11 atoms, 175 k-points, bands at 4 k-points): 20 s on 4 vCPUs (Intel Xeon).", "Our DFT code, r²SCAN DFPT Γ-point phonons, permittivity and Born charges with their ground state (11 atoms, 80 k-points, further k-points of its own for the field's response): 18 s on 16 vCPUs (AMD EPYC).", "pydefect, finite-size charge corrections, 69 runs: 1 to 4 s each on 4 vCPUs, summing to 2.5 min.", "Its runs, timed or not, include those on the perfect crystal, and any on an element, but not those behind its hull of competing phases."]}}